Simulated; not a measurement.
{"formula": "PbO2", "space_group": "Pbcn", "property": "plasma frequency and Fermi velocity", "method": {"name": "r²SCAN", "program": "The DFT code and BoltzTraP2 26.3.1", "known_error": "In our tests on 28 metals, its plasma frequencies missed the measured ones by 13% in the median and were mostly too high, most of all in the magnets Fe and FeSn, at 1.7 and 2.6 times the measured."}, "caution": "Some of these results are doubtful; see the notes after them.", "structure": {"cell": {"a": 5.045, "b": 5.949, "c": 5.478}, "sites": [["Pb", "4c", 0, 0.1791, 0.25], ["O", "8d", 0.2324, 0.0957, 0.5722]], "relaxed_in": "r²SCAN", "starting_structure": "a measured one from the Crystallography Open Database"}, "values": {"plasma_frequency_eV": null, "rms_fermi_velocity_1e5_m_per_s": null, "resistivity_times_mean_free_path_1e-16_ohm_m2": null}, "ground_state": {"method": "r²SCAN", "program": "dft", "energy_above_hull_meV_per_atom": 0, "magnetic_order": "none"}, "notes_on_the_results": {"notes": ["BoltzTraP2 interpolated the bands from 1440 irreducible k-points. The sums over the Fermi surface are at 300 K, without spin–orbit coupling. The plasma frequency is Drude's, unscreened. All electrons are taken to have one mean free path λ, which isn't calculated. Correlations that make electrons heavier are left out. The figures below failed a check, so they are only a guide, and aren't given as values.", "The plasma frequency is 0.39 eV along a, 0.38 along c and 0.37 along b, with a root mean square of 0.38. The root-mean-square velocity is 2.05 × 10⁵ m/s.", "The resistivity times λ is 1000 × 10⁻¹⁶ Ω m² along b, 1000 along c and 1100 along a, with a harmonic mean of 1000. A product of over 999 isn't given as a value, since it is only rough, and the k-mesh's noise can make it far too low.", "These figures aren't quite converged: between the two densest k-meshes that were used, the lowest, the middle and the highest plasma frequency differ by 0.01, 0.03 and 0.02 eV, and their root mean square by 5%.", "These figures fail our check of the slopes at some points, where the interpolated ones are about 11% too shallow.", "The remaining notes are on the crystal's structure and ground state.", "The ground state's bands, in r²SCAN, touch or overlap only slightly, and that functional can close a real gap."]}, "run_times": {"this_property": ["r²SCAN single point with band energies, 7 runs (12 atoms, 256 k-points): from 7 s (bands at 92 k-points) to 42 s (bands at 1,440 k-points) on 16 vCPUs, summing to 2.2 min.", "BoltzTraP2, band interpolation and Boltzmann transport, 4 runs (12 atoms, 7 bands): from 4 s (92 irreducible k-points) to 13 s (1,440 irreducible k-points) on 4 vCPUs, summing to 31 s.", "Together these used 38 vCPU-minutes."]}}